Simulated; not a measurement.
{"formula": "CsK6O2", "space_group": "P-31m", "property": "relaxed structure and formation energy", "method": {"name": "r²SCAN+rVV10", "program": "dft"}, "notes": ["A learned potential took the relaxation's first steps, and DFT finished it. No distortion of lower symmetry was looked for, except any that an order of spins or orbitals brings, so the crystal may be unstable against one.", "The hull is built from a list of measured and predicted phases of these elements, in the same method. Most of those were relaxed by a learned potential and then loosely by DFT, which in a few left the potential's cell as it was.", "The states at the Fermi level are averaged over about 0.1 eV.", "The formation energy is relative to bcc Cs, bcc K and O₂ molecules.", "Our list of phases has no other structure of this formula, so none was compared."], "caution": "Some of these results are doubtful; see the notes after them.", "structure": {"cell": {"a": 7.047, "c": 11.538}, "sites": [["Cs", "1a", 0, 0, 0], ["K", "6k", 0.3914, 0, 0.3761], ["O", "2d", "1/3", "2/3", 0.5]], "relaxed_in": "r²SCAN+rVV10", "before_relaxation": {"source": "a calculated one from the Alexandria database", "space_group": "P-31m", "cell": {"a": 7.17, "c": 11.442}, "sites": [["Cs", "1a", 0, 0, 0], ["K", "6k", 0.3884, 0, 0.374], ["O", "2d", "1/3", "2/3", 0.5]]}}, "values": {"formation_energy_eV_per_atom": -0.77, "energy_above_hull_meV_per_atom": 42, "cohesive_energy_eV_per_atom": 2.1, "band_gap_eV": 0.0, "states_at_fermi_level_per_eV_per_atom": 0.28, "unenhanced_sommerfeld_coefficient_mJ_per_K2_per_mol_of_atoms": 0.66, "density_g_per_cm3": 1.34, "volume_Å3_per_atom": 55.14, "magnetic_order": "ferromagnetic", "kind_of_order_is_decided_in_this_method": false, "net_moment_μB_per_formula_unit": 0.57, "dimensions_of_bonding": 3, "is_polar": false, "nearest_neighbours_Å": {"K–O": 2.6, "Cs–K": 5.14}, "neighbours": {"Cs": "6 K at 5.14 Å", "K": "2 O at 2.60 Å (103° apart), 11 K (1 at 3.24, 6 at 3.76 to 3.97 and 4 at 4.78 to 5.15 Å) and 1 Cs at 5.14 Å", "O": "6 K at 2.60 Å [OK₆ octahedron, angles 77 to 100°]"}, "lowest_mixture_of_other_formulas": [{"formula": "K2O", "space_group": "Fm-3m", "share_of_atoms": 0.576, "formation_energy_eV_per_atom": -1.214, "structure_is_from": "the Materials Project"}, {"formula": "K", "share_of_atoms": 0.283}, {"formula": "Cs11O3", "space_group": "P2_1/c", "share_of_atoms": 0.141, "formation_energy_eV_per_atom": -0.8, "structure_is_from": "the Materials Project"}], "energy_above_that_mixture_meV_per_atom": 42}, "notes_on_the_results": {"notes": ["The relaxed crystal is itself among the listed phases, one from Alexandria.", "The magnetic order is undecided, since no order with opposed spins was tried. DFT often gives a metal weak moments that the real one lacks, so this one's may not be real.", "Its electrons could fill whole bands, but these overlap the next by at least 0.89 eV."], "on_the_method": {"known_error": "On compounds with a large volume per atom in our tests, it missed measured formation enthalpies by 0.06 eV per atom and volumes by 1.7% on average. Its competing phases and elements may have used any of our builds. Put on one zero, their energies agreed within 0.13 meV per atom in nine of ten, but about one magnetic run in fifty ended in another state."}}, "run_times": {"relaxation_and_ground_state": ["The learned potential PET-MAD, first guess at the structure, which DFT may not use (9 atoms): 13 s on 4 vCPUs (AMD EPYC).", "r²SCAN+rVV10 single point, 4 runs (9 atoms): from 9 s (75 k-points, light settings) to 29 s (75 k-points, spin-polarised, light settings) on 4 vCPUs (Intel Xeon), summing to 85 s.", "r²SCAN+rVV10 relaxation, 4 runs (9 atoms): from 15 s (245 k-points, 4 steps) to 33 s (81 k-points, spin-polarised, 11 steps) on 16 vCPUs (Intel Xeon), summing to 97 s.", "r²SCAN+rVV10 single point with band energies (9 atoms, 245 k-points, bands at 72 k-points, spin-polarised): 46 s on 16 vCPUs (Intel Xeon).", "Together these used 45 vCPU-minutes."]}}